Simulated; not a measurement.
{"material": "amorphous Sb₂₁Ge₁₀Te₅₉Se₁₀", "family": "infrared chalcogenide glasses", "design": {"base": "Te", "second": "Se", "second_percent": 10, "third": "Ge", "third_percent": 10, "fourth": "Sb", "fourth_percent": 21}, "nominal_atomic_percent": {"Ge": 10.0, "Sb": 21.0, "Se": 10.0, "Te": 59.0}, "method": "One cell of this glass, which learned potentials quenched from the melt and DFT then relaxed. One cell's values scatter about the glass's. The melts were cooled under a load, which was chosen to bring six trial glasses near their measured densities. So fast a quench leaves more disorder than a real glass has, and the composition may really crystallise or unmix. The cells were relaxed in r²SCAN+rVV10 at one k-point, without spin, first by VASP and then more tightly by our DFT code, which moved this cell's atoms by up to 0.14 Å. The density, the neighbours, the spectrum and HSE06's levels are our DFT code's, of the cells as it left them. The moduli, the formation energy and any dielectric constant are VASP's, of the cells as VASP had left them. A cell counts as relaxed if no force is over 0.15 eV/Å. A learned potential proposes how the ions follow a strain or a field, and directions in which it slides are pinned. That can leave one cell's modulus a fifth too high. The moduli are Voigt's averages, an upper bound. Neighbours are counted within 0.4 Å of the sum of their covalent radii but not across four-membered rings, and their means are over the atoms. The mean bond length averages each kind of bond's median. The formation energy is from the elements' crystals and molecules, whose runs had their own cutoff and k-meshes, with no correction. The electrons' responses are plain r²SCAN's. The spectrum is our DFT code's, of independent electrons on a 2×2×2 mesh, with the empty bands raised by HSE06's shift. Tauc's line is fitted where α is 100,000 to 400,000 per cm. The index is at 1550 nm, from that spectrum alone. The index leaves out the defects' absorption, below the Tauc gap or under 0.25 eV in r²SCAN. From that cut up to the foot of the range of Tauc's fit, or to 0.2 eV above the cut if that is higher, ε₂ is capped by a curve of Tauc's form, (1 − cut/E)², which is scaled to meet the spectrum there, so that ε₂ falls to zero with no step. That shape is a choice. The cut, and the share of ε₂ that the cap keeps, are the whole glass's. A nearly gapless cell's index can be a fifth from the others'. In plain r²SCAN this cell's gap is 0.64 eV at Γ, but 0.47 eV on the spectrum's mesh, so a gap at Γ overstates its band gap.", "check_against_measurements": {"summary": "Against measurements on chalcogenide films and glasses, this method's mean error, and its root-mean-square error in a change, were: density 3% low and 4% (32 cases, and 1 with no value); Young's modulus 14% low and 20% (32 cases); index 7% high and 11% (18 cases); dielectric constant κ 4% high and 24% (8 cases, and 2 with no value); Tauc gap 22% low and 29% (27 cases). Over amorphous materials of all sorts, they were 1% high and 2% for 50 bond lengths, and 1% high and 13% for 53 coordination numbers. Between like materials the Tauc gap did no better than predicting no change. There were too few cases to judge dielectric constant κ. No formation energy or thermal conductivity was compared. The check didn't have the cap on the spectrum, or our DFT code's relaxation, spectra and levels, so the errors with those are untested.", "properties": {"density": {"bar": "met", "least_change_taken_as_resolved": "10%"}, "Young's modulus": {"bar": "missed, with an error in a change of 20%, against a bar of 13% and 44% for predicting no change", "least_change_taken_as_resolved": "22%"}, "refractive index": {"bar": "missed, with an error in a change of 11%, against a bar of 3.5% and 22% for predicting no change", "least_change_taken_as_resolved": "13%"}, "mean bond length": {"bar": "missed, with an error in a change of 2.7% among films, against a bar of 2% and 22% for predicting no change", "least_change_taken_as_resolved": "4%"}, "mean coordination number": {"bar": "missed, with an error in a change of 13% (15% among films), against a bar of 10% and 69% for predicting no change", "least_change_taken_as_resolved": "17%"}}, "failed": {"Tauc gap, between like materials": "an error in a change of 29%, against a bar of 9% and 24% for predicting no change"}}, "atoms_in_the_cell": {"Ge": 10, "Sb": 22, "Se": 10, "Te": 60}, "density_g_per_cm3": 5.665, "youngs_modulus_gpa": null, "mean_coordination": 2.549, "mean_bond_length_angstrom": 2.768, "formation_energy_ev_per_atom": -0.004, "refractive_index": 4.633, "tauc_gap_ev": 0.666, "bulk_modulus_gpa": null, "shear_modulus_gpa": null, "hse06_gap_between_levels_at_gamma_ev": 0.913, "failures": ["It gave no response to a field. As VASP had left it, its electrons didn't converge along every axis, and its response is left out."], "structure_from_the_learned_potential": {"cubic_cell_side_angstrom": 14.958, "positions_angstrom": {"Ge": [[0.753, 7.162, 3.013], [12.068, 6.059, 3.053], [9.756, 14.684, 5.901], [14.909, 3.789, 4.204], [2.018, 3.928, 12.567], [10.536, 3.202, 4.569], [7.559, 1.395, 3.604], [13.849, 4.216, 8.278], [12.167, 9.843, 10.182], [4.16, 0.217, 3.349]], "Sb": [[14.894, 11.544, 7.902], [11.154, 11.241, 5.62], [2.736, 11.219, 13.994], [8.306, 3.773, 9.679], [10.286, 7.546, 8.331], [8.737, 14.85, 13.419], [2.426, 3.985, 7.636], [14.498, 11.16, 3.106], [11.71, 11.648, 0.004], [8.66, 4.345, 1.313], [6.907, 12.434, 6.589], [9.067, 0.141, 10.085], [9.137, 8.528, 1.496], [9.506, 6.289, 12.831], [12.821, 14.927, 3.182], [1.502, 14.748, 5.314], [4.523, 9.617, 2.079], [4.995, 14.589, 12.694], [3.827, 11.156, 8.574], [7.286, 11.636, 14.857], [2.383, 6.587, 14.826], [0.223, 0.891, 9.703]], "Se": [[7.902, 1.214, 5.961], [2.808, 4.387, 4.858], [9.762, 12.995, 4.211], [12.507, 3.685, 2.967], [9.667, 1.725, 2.55], [6.393, 14.358, 3.043], [0.684, 5.805, 8.207], [0.864, 5.235, 1.641], [3.787, 1.165, 5.519], [5.639, 13.233, 8.605]], "Te": [[12.886, 8.678, 7.979], [5.749, 4.82, 6.143], [4.402, 6.299, 8.21], [2.889, 12.386, 11.412], [13.768, 11.924, 10.768], [2.755, 12.954, 3.496], [3.623, 2.125, 1.619], [8.321, 5.037, 7.093], [10.479, 2.144, 8.809], [11.954, 1.127, 5.824], [7.952, 3.878, 13.057], [5.342, 9.618, 10.608], [11.414, 4.8, 14.577], [7.158, 9.684, 7.412], [1.09, 9.134, 1.393], [6.34, 3.643, 3.16], [2.221, 0.653, 14.612], [9.583, 9.959, 9.967], [4.463, 10.12, 5.97], [6.467, 1.262, 14.532], [0.58, 14.237, 12.159], [4.902, 6.863, 2.549], [11.304, 13.244, 12.583], [12.913, 14.027, 8.942], [11.753, 5.031, 6.941], [13.999, 10.327, 13.537], [4.901, 9.357, 14.201], [2.012, 13.451, 8.053], [1.612, 9.118, 8.612], [13.643, 3.128, 10.643], [9.256, 13.542, 0.938], [5.433, 5.215, 10.573], [0.695, 6.184, 12.461], [9.281, 9.851, 13.844], [9.506, 13.055, 7.952], [9.5, 6.003, 3.636], [9.206, 9.049, 5.624], [7.207, 10.411, 2.723], [14.142, 13.069, 0.974], [13.82, 6.912, 4.814], [4.34, 13.262, 0.199], [7.314, 7.289, 10.746], [2.854, 2.61, 10.509], [2.779, 6.96, 4.76], [0.362, 1.349, 2.923], [11.144, 5.806, 10.572], [2.915, 8.175, 11.179], [4.117, 4.419, 14.048], [12.278, 7.325, 0.789], [14.954, 2.35, 6.749], [12.671, 8.225, 12.181], [10.443, 2.354, 13.032], [1.455, 10.075, 5.664], [6.624, 1.436, 9.696], [0.34, 2.707, 14.179], [13.712, 13.103, 5.151], [11.816, 10.006, 3.099], [7.133, 6.766, 0.413], [7.109, 12.703, 12.043], [12.936, 0.451, 13.338]]}}, "structure_relaxed_by_dft": {"cubic_cell_side_angstrom": 15.145, "positions_angstrom": {"Ge": [[0.846, 7.21, 3.089], [12.353, 5.964, 3.036], [9.764, 14.807, 5.941], [15.104, 3.611, 4.133], [2.089, 4.079, 12.838], [10.72, 3.228, 4.775], [7.631, 1.428, 3.672], [14.083, 4.2, 8.29], [12.342, 10.078, 10.074], [4.162, 0.178, 3.33]], "Sb": [[0.154, 11.217, 7.908], [11.049, 11.268, 5.725], [2.794, 11.599, 14.16], [8.503, 3.868, 9.732], [10.304, 7.693, 8.456], [8.881, 0.011, 13.677], [2.47, 4.04, 7.591], [14.463, 11.042, 3.214], [11.802, 11.642, 15.046], [8.715, 4.485, 1.642], [6.863, 12.503, 6.724], [9.424, 0.245, 10.187], [9.0, 8.751, 1.359], [10.077, 6.528, 13.084], [12.806, 14.796, 3.277], [1.453, 14.807, 5.294], [4.365, 9.842, 2.149], [5.152, 14.963, 12.779], [3.933, 11.381, 8.918], [7.328, 11.964, 15.012], [2.747, 6.685, 0.078], [0.214, 0.853, 9.855]], "Se": [[7.899, 1.16, 6.031], [2.891, 4.597, 4.971], [9.763, 13.109, 4.273], [12.681, 3.548, 3.088], [9.74, 1.799, 2.667], [6.441, 14.646, 2.952], [0.7, 5.805, 8.274], [1.279, 5.279, 1.78], [3.682, 1.088, 5.499], [5.705, 13.401, 8.782]], "Te": [[12.857, 8.885, 7.805], [5.814, 4.879, 6.14], [4.451, 6.236, 8.254], [2.955, 12.701, 11.604], [14.033, 12.125, 10.564], [2.855, 13.062, 3.539], [3.332, 2.108, 1.788], [8.368, 5.132, 7.14], [10.639, 2.283, 8.74], [12.041, 0.967, 5.865], [8.287, 4.263, 13.29], [5.626, 9.626, 11.029], [11.985, 4.981, 14.519], [7.209, 9.823, 7.664], [1.28, 9.181, 1.431], [6.399, 3.664, 3.138], [2.179, 0.745, 14.729], [9.745, 10.098, 10.112], [4.592, 10.289, 6.224], [6.62, 1.528, 14.552], [0.324, 14.602, 12.377], [4.968, 7.159, 2.814], [11.451, 13.346, 12.765], [13.091, 14.267, 9.029], [11.988, 5.096, 7.032], [14.096, 10.314, 13.752], [4.848, 9.588, 14.487], [1.987, 13.363, 8.074], [1.821, 9.0, 8.874], [13.895, 3.143, 10.696], [9.319, 13.73, 0.973], [5.185, 5.145, 10.711], [0.928, 6.47, 12.92], [9.049, 9.958, 13.895], [9.567, 13.304, 8.074], [9.844, 6.158, 3.748], [9.02, 9.126, 5.662], [7.275, 10.618, 2.603], [14.155, 12.965, 1.055], [14.06, 6.751, 4.85], [4.449, 13.645, 0.103], [7.156, 7.285, 10.914], [2.922, 2.877, 10.704], [2.728, 7.237, 4.988], [0.173, 1.055, 2.941], [11.139, 5.832, 10.543], [2.913, 8.426, 11.402], [4.272, 4.419, 14.217], [12.885, 7.261, 0.866], [15.097, 2.377, 6.693], [13.088, 8.439, 11.983], [10.531, 2.561, 12.997], [1.656, 10.32, 5.376], [6.905, 1.448, 9.922], [0.338, 2.851, 14.357], [13.762, 12.997, 5.241], [11.787, 9.885, 3.354], [7.008, 6.801, 0.625], [7.247, 13.082, 12.182], [13.002, 0.423, 13.496]]}}, "structure_as_vasp_had_left_it": {"cubic_cell_side_angstrom": 15.146, "positions_angstrom": {"Ge": [[0.836, 7.214, 3.095], [12.355, 5.966, 3.04], [9.792, 14.801, 5.931], [15.122, 3.633, 4.142], [2.108, 4.093, 12.821], [10.716, 3.222, 4.748], [7.638, 1.417, 3.653], [14.085, 4.22, 8.308], [12.313, 10.084, 10.092], [4.162, 0.174, 3.341]], "Sb": [[0.129, 11.263, 7.935], [11.111, 11.274, 5.741], [2.778, 11.515, 14.119], [8.508, 3.868, 9.718], [10.315, 7.672, 8.433], [8.845, 15.14, 13.687], [2.477, 4.036, 7.611], [14.546, 11.088, 3.235], [11.817, 11.678, 15.075], [8.732, 4.476, 1.604], [6.876, 12.527, 6.713], [9.445, 0.253, 10.188], [9.04, 8.754, 1.391], [9.936, 6.504, 13.077], [12.836, 14.802, 3.246], [1.458, 14.825, 5.332], [4.411, 9.844, 2.142], [5.107, 14.934, 12.804], [3.941, 11.375, 8.933], [7.322, 11.955, 15.023], [2.725, 6.707, 0.076], [0.201, 0.854, 9.848]], "Se": [[7.912, 1.142, 6.013], [2.896, 4.576, 4.962], [9.802, 13.093, 4.268], [12.696, 3.553, 3.078], [9.752, 1.791, 2.646], [6.438, 14.634, 2.937], [0.714, 5.818, 8.286], [1.24, 5.289, 1.764], [3.704, 1.101, 5.511], [5.728, 13.397, 8.793]], "Te": [[12.876, 8.891, 7.829], [5.819, 4.886, 6.121], [4.455, 6.251, 8.246], [2.939, 12.684, 11.581], [13.994, 12.142, 10.622], [2.853, 13.055, 3.581], [3.358, 2.105, 1.777], [8.383, 5.127, 7.117], [10.656, 2.286, 8.721], [12.058, 0.98, 5.848], [8.197, 4.181, 13.289], [5.648, 9.628, 11.005], [11.853, 4.974, 14.561], [7.226, 9.826, 7.626], [1.238, 9.194, 1.44], [6.406, 3.661, 3.14], [2.173, 0.745, 14.728], [9.71, 10.091, 10.097], [4.624, 10.29, 6.22], [6.569, 1.508, 14.575], [0.308, 14.608, 12.379], [4.958, 7.134, 2.773], [11.415, 13.374, 12.782], [13.079, 14.269, 9.022], [11.981, 5.101, 7.041], [14.09, 10.346, 13.74], [4.885, 9.557, 14.474], [1.993, 13.396, 8.107], [1.812, 9.027, 8.884], [13.891, 3.16, 10.712], [9.307, 13.738, 0.999], [5.226, 5.141, 10.684], [0.913, 6.473, 12.879], [9.09, 9.981, 13.921], [9.589, 13.3, 8.07], [9.839, 6.158, 3.731], [9.087, 9.113, 5.657], [7.272, 10.606, 2.637], [14.195, 13.007, 1.042], [14.059, 6.746, 4.868], [4.387, 13.585, 0.114], [7.196, 7.293, 10.855], [2.949, 2.87, 10.694], [2.763, 7.21, 4.956], [0.203, 1.071, 2.948], [11.124, 5.839, 10.582], [2.909, 8.394, 11.415], [4.273, 4.451, 14.23], [12.832, 7.257, 0.849], [15.102, 2.391, 6.711], [13.021, 8.443, 12.019], [10.485, 2.535, 12.968], [1.598, 10.286, 5.451], [6.914, 1.444, 9.914], [0.349, 2.869, 14.339], [13.779, 13.038, 5.263], [11.88, 9.889, 3.366], [7.061, 6.817, 0.591], [7.216, 13.055, 12.196], [12.985, 0.452, 13.486]]}}, "electronic_dielectric_constant": null, "notes_on_the_results": {"why_null": "Values of youngs_modulus_gpa, bulk_modulus_gpa and shear_modulus_gpa that aren't known to be sound are left out."}, "run_times": ["melt and quench on a learned NEP in LAMMPS, and an anneal on PET-MAD-S 1.6, 6 runs (98 to 102 atoms): 907 to 1,454 s each on 4 vCPUs (AMD EPYC).", "r²SCAN+rVV10 relaxation in our DFT code, 6 runs (98 to 102 atoms): 89 to 369 s each on 8 vCPUs (AMD EPYC).", "r²SCAN optical spectrum and HSE06 levels in our DFT code, 6 runs (98 to 102 atoms): 133 to 160 s each on 16 vCPUs (AMD EPYC)."]}